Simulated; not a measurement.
{"formula": "KV2S3", "space_group": "Cmcm", "property": "band gap", "method": {"name": "HSE06, without phonons or spin–orbit coupling", "program": "dft", "known_error": "In our tests on 44 magnetic insulators of 3d metals, HSE06 missed the measured gap, mostly an edge of absorption, by 0.7 eV on average, and was usually too wide."}, "notes": ["HSE06 can open a false gap in a magnetic chalcogenide, pnictide or intermetallic compound of V, Cr, Fe, Co or Ni that is really a metal, or make a real gap far too wide: in one of our tests three times the measured one.", "Coordinates of k are in the reciprocal axes of the conventional cell.", "The remaining notes are on the crystal's structure and ground state.", "r²SCAN can give a metal moments that are too large, or that the real one lacks, and can choose the wrong order.", "r²SCAN's large moments on V made several metals' volumes over 5% too large in our tests."], "caution": "The crystal's structure or ground state is in some doubt; see the notes after the results.", "structure": {"cell": {"a": 3.781, "b": 14.414, "c": 9.41}, "sites": [["K", "4c", 0, 0.2525, 0.25], ["V", "4a", 0, 0, 0], ["V", "4c", 0, 0.5239, 0.25], ["S", "4c", 0, 0.9316, 0.25], ["S", "8f", 0, 0.3872, 0.5541]], "relaxed_in": "r²SCAN", "starting_structure": "a calculated one from the Alexandria database"}, "values": {"band_gap_eV": 0.66, "gap_type": "direct", "valence_top_at": "zone-boundary point k = (0.5, 0.5, 0)", "conduction_bottom_at": "zone-boundary point k = (0.5, 0.5, 0)", "least_direct_gap_eV": 0.66}, "ground_state": {"method": "r²SCAN", "program": "dft", "energy_above_hull_meV_per_atom": 50, "band_gap_eV": 0.0, "magnetic_order": "ferrimagnetic"}, "notes_on_the_results": {"notes": ["Both edges belong to the minority spin.", "The structure was relaxed as a metal's, since r²SCAN leaves it no gap.", "The remaining notes are on the crystal's structure and ground state.", "The ground state's bands, in r²SCAN, touch or overlap only slightly, and that functional can close a real gap."]}, "run_times": {"this_property": ["HSE06 single point with band energies, 2 runs (12 atoms, 81 k-points, bands at 7 k-points, spin-polarised): 76 to 97 s each on 16 vCPUs (Intel Xeon).", "HSE06 single point with band energies (12 atoms, 81 k-points, bands at 7 k-points, spin-polarised): 68 s on 32 vCPUs (Intel Xeon).", "PBEsol+U single point, 2 runs (12 atoms, 10 k-points, spin-polarised): 11 to 20 s each on 4 vCPUs (Intel Xeon).", "PBEsol+U search for the lowest filling of the orbitals (12 atoms, 10 k-points, spin-polarised, light settings): 24 s on 4 vCPUs (Intel Xeon).", "Together these used 86 vCPU-minutes."]}}